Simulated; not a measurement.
{"formula": "Be2Ge2As3P", "space_group": "C2", "property": "point defect", "of": {"defect": "As vacancy", "site": ["As", "2a", 0, 0.7696, 0]}, "method": {"name": "DD-RSH-CAM supercell at one k-point, with the atoms held where r²SCAN left them after a search in PBEsol, and corrected for its size", "program": "VASP 6.6.1, with our DFT code for the band gap and the permittivities, and pydefect 0.10.1 for the correction", "known_error": "Seven anion vacancies' levels were 0.2 eV from measured ones on average."}, "values": {"host_band_gap_eV": 1.34, "stable_charges": [1, 0, -1], "transition_levels": [{"charges": "+1/0", "above_valence_band_eV": 0.55, "below_conduction_band_eV": 0.79}, {"charges": "0/-1", "above_valence_band_eV": 0.87, "below_conduction_band_eV": 0.47}]}, "structure": {"cell": {"a": 11.984, "b": 5.35, "c": 5.342, "beta": 116.46}, "sites": [["Be", "4c", 0.1216, 0, 0.8631], ["Ge", "4c", 0.1235, 0.4864, 0.379], ["As", "2a", 0, 0.7696, 0], ["As", "4c", 0.2501, 0.2428, 0.2199], ["P", "2b", 0, 0.2189, 0.5]], "relaxed_in": "r²SCAN", "starting_structure": "a calculated one from the Open Quantum Materials Database"}, "ground_state": {"method": "r²SCAN", "program": "our DFT code", "energy_above_hull_meV_per_atom": 3, "magnetic_order": "none"}, "notes_on_the_results": {"notes": ["Charges from +3 to −1 were calculated, in a supercell of 48 atoms whose images lie 10.0 Å apart. There, at one mean-value k-point, away from Γ, VASP relaxed 13 defect structures with PBEsol, and then, with r²SCAN, the best at each charge that the defect held. A relaxation stops, often at its first step in the second functional, once it is predicted to gain under 4 meV more in the first or 8 meV in the second, and that gain is counted. One that runs out of steps may have up to 50 meV left. The size correction (after Kumagai and Oba) uses a static permittivity of 11.7 to 12.0 by axis. Of two sites it is on the one that is lowest at a charge of +3, by 0.03 eV in PBEsol. Its other charges were started only there, and on another site its levels may differ.", "VASP then ran DD-RSH-CAM on three of the defect's structures and on the perfect cell, with the atoms held. Those are the states that were stable in r²SCAN or might become so, and the hybrid hasn't tested any other charge. The valence-band top is the perfect cell's highest level, moved by r²SCAN's step from its k-point to the true top, and the gap of 1.3 eV is DD-RSH-CAM's by our DFT code. DD-RSH-CAM's share of exact exchange falls from 100% at short range to 9% at long range, which is the inverse of the crystal's electronic permittivity, and is half way between at 0.4 Å.", "As the Fermi level rises through the gap, the defect's charge goes from +1 to 0, then −1. (+1/0) lies 0.55 eV above the valence-band top and 0.79 eV below the conduction-band bottom. (0/−1) lies 0.87 eV above the valence-band top and 0.47 eV below the conduction-band bottom.", "Counting from the valence-band top, the study from r²SCAN's energies, in HSE06's gap of 1.3 eV, has (+1/0) at 0.47 eV; (0/−1) at 0.81 eV. That puts (+1/0) 0.85 eV and (0/−1) 0.51 eV below HSE06's conduction-band bottom.", "At a charge of +1, its 2 nearest Be (at first 2.26 Å away) move about 0.35 Å outwards, and its 2 nearest Ge (at first 2.43 Å away) move about 0.25 Å inwards. At a charge of 0, with one unpaired electron and 64% of the atoms' spin on two Ge and two As, its 2 nearest Be (at first 2.26 Å away) move about 0.35 Å outwards, and its 2 nearest Ge (at first 2.43 Å away) move about 0.3 Å inwards. At a charge of −1, its 2 nearest Be (at first 2.26 Å away) move about 0.25 Å outwards, and its 2 nearest Ge (at first 2.43 Å away) move about 0.35 Å inwards.", "The remaining notes are on the crystal's structure and ground state.", "At its size, the gap in r²SCAN is typically 20 to 40% too narrow, by our tests, and can be under half the real one."]}, "run_times": {"this_property": ["Our DFT code, r²SCAN DFPT permittivity and Born charges with their ground state (8 atoms, 128 k-points, 432-point k-mesh for the density and further k-points of its own for the field's response): 83 s on 16 vCPUs (AMD EPYC).", "Our DFT code, RPA@r²SCAN dielectric matrix at one q-point with its ground state (8 atoms, 4 k-points, 640 empty bands, 150 eV screening cutoff): 9 s on 16 vCPUs (AMD EPYC).", "Our DFT code, DD-RSH-CAM single point (8 atoms, 5×5×5 k-mesh): 82 s on 16 vCPUs (AMD EPYC).", "Our DFT code, DD-RSH-CAM's screened stand-in single point with band energies (8 atoms, 5×5×5 k-mesh, bands at 3 k-points): 2.3 min on 16 vCPUs (AMD EPYC).", "Our DFT code, r²SCAN single point (8 atoms, 60 k-points): 11 s on 4 vCPUs (AMD EPYC).", "Our DFT code, HSE06 single point with band energies (8 atoms, 5×5×5 k-mesh, bands at 3 k-points): 99 s on 16 vCPUs (AMD EPYC).", "Our DFT code, r²SCAN single point with band energies (8 atoms, 135 k-points, bands at 4 k-points): 16 s on 4 vCPUs (AMD EPYC).", "Our DFT code, r²SCAN DFPT Γ-point phonons, permittivity and Born charges with their ground state (8 atoms, 128 k-points, 432-point k-mesh for the density and further k-points of its own for the field's response): 1.8 min on 16 vCPUs (AMD EPYC).", "pydefect, finite-size charge corrections, 14 runs: 2 to 4 s each on 4 vCPUs (AMD EPYC), summing to 34 s.", "Its runs, timed or not, include those on the perfect crystal, and the semilocal search for the defect's structures."]}}